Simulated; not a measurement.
{"material": "amorphous SiO₂/largely crystalline HfO₂ with an oxide layer of 75% P and 25% Zr", "family": "dipole layers between amorphous silica and largely crystalline hafnia", "design": {"dopant": "Zr", "codopant": "P", "share": 75}, "added_cations_1e14_per_cm2": {"P": 5.44, "Zr": 1.81}, "method": "Learned potentials made this structure. NEP89 quenched the two films, and PET-MAD relaxed them, and then, with every mass set to 25 u, melted the middle of the stack at 5000 K, held it at 3200 K for 4.5 ps, cooled it to 1400 K in 9 ps and then to 100 K, and relaxed it. r²SCAN at 500 eV (PAW, Γ point, dipole correction) then relaxed it for up to 12 steps, towards 0.12 eV/Å. Atoms tagged 0 stayed where the potentials put them, and those tagged 2 moved as one body. The undoped stacks' and crystalline oxides' values were calculated beforehand in the DFT code, with the same PAW files. A threshold shift is the vacuum step of a blank, which is the same stack with a layer of HfO₂, less this stack's. In trials with P alone, no chain of bonds joined the silica to the hafnia in 3 of 16 cells. The shift of such a cell is that of two separate faces with the oxide between them, and not of a bonded gate stack.", "check_against_measurements": "This method missed its check: for six elements, differences between mean shifts were 0.32 V off, where 0.25 was allowed and predicting no change gives 0.44. That supports a large change's direction, and not its size. The other quantities are unchecked. No measured shift was compared for P. No measured shift was compared for Zr.", "limits": "There is no silicon channel, gate metal or fixed charge, and the layer was put at the interface by hand. The potentials have no explicit long-range electrostatics. PET-MAD's energies favour large dipoles more than r²SCAN's do, so it probably exaggerates differences between layers. The slab's free faces can set its gap. The melt's height is fixed by an assumed volume for each oxide, which the added thickness mostly repeats.", "note": "This is one small glass. Its step scatters from glass to glass by 0.6 to 1.2 V, depending on the layer, so only the mean of many is a prediction. A state's shares are as the DFT code divides it among the atoms, and another division would give other shares.", "zero_of_the_shifts": "The blank only adds HfO₂ to HfO₂, which should shift nothing, yet its vacuum step lies 0.26 ± 0.05 V from that of the stack with no layer, for an unknown cause. So the zero of these shifts is unsure by about that much, and those from the blank were mostly more negative than the measured ones.", "threshold_shift_of_all_cells_V": {"mean": -0.471, "standard_error": 0.108, "cells": 128, "mean_from_the_stack_with_no_layer": -0.206}, "r2SCAN": {"vacuum_step_hafnia_less_silica_eV": 0.189, "slab_gap_eV": 4.153, "highest_filled_state_shares": {"Si": 0.0, "O": 0.96, "Hf": 0.04, "P": 0.0, "Zr": 0.0}, "lowest_empty_state_shares": {"Si": 0.21, "O": 0.67, "Hf": 0.05, "P": 0.01, "Zr": 0.06}, "threshold_shift_V": -2.042, "largest_force_left_eV_per_angstrom": 0.114, "dopants": {"P": {"effective_coordination_number": 3.95, "oxygen_bond_angstrom": 1.538, "share_of_its_oxygens_on_Si": 0.17, "share_of_its_oxygens_on_Hf": 0.7}, "Zr": {"effective_coordination_number": 4.78, "oxygen_bond_angstrom": 2.042, "share_of_its_oxygens_on_Si": 0.36, "share_of_its_oxygens_on_Hf": 0.55}}, "Si_O_Si_bridges": 42, "oxygens_on_one_Si": 11, "O_O_bonds": 0}, "structure_from_the_learned_potentials": {"cell_angstrom": [10.5, 10.5, 30.0], "elements": "Si Si Si O O O O O Si O O O O O O O O O Si O Si O O O Si O O O O O Si O Si O O Si Si O Si Si Si O O O Si O O O Si O O Si O Si Si O O O O O O O O Si O O O Si Si O Si Si Hf O O Hf Hf O Hf O O O O O O Hf O Hf O Hf Hf O O Hf Hf O O O O Hf O O Hf O O O O Hf Hf Hf O Hf O O O O O Hf O O O O O Hf O Hf Hf O Hf O O O Hf O Hf O O O O O Hf O O O O O O O O O P P O O O O O O Zr O O O O P Zr P O P P O O", "tags": "101000110010010110110100101010110101100011110110011011010001100101011000122122212221121222221212122211121121112211112121112121221111222221211121111111111111111111111111111", "positions_angstrom": [[5.919, 7.62, 11.192], [5.356, 6.507, 5.826], [3.892, 0.215, 8.877], [4.18, 5.397, 5.665], [1.628, 4.806, 5.593], [1.114, 8.47, 7.76], [2.417, 10.388, 8.947], [5.031, 4.62, 12.266], [8.049, 5.33, 6.038], [6.78, 2.412, 8.49], [1.649, 10.023, 15.01], [6.089, 2.103, 5.974], [2.906, 4.525, 7.889], [3.941, 9.116, 14.566], [0.042, 10.028, 5.961], [7.124, 3.662, 10.874], [6.888, 6.309, 11.35], [6.75, 5.894, 5.232], [2.803, 5.617, 9.068], [6.468, 9.042, 11.714], [1.043, 8.726, 6.168], [5.66, 7.907, 9.623], [2.514, 9.02, 5.608], [9.442, 9.755, 8.294], [0.136, 2.004, 9.341], [4.476, 9.098, 7.512], [4.5, 7.18, 11.861], [7.927, 3.803, 6.546], [1.801, 7.408, 14.767], [8.487, 1.21, 6.743], [0.371, 4.638, 10.274], [0.79, 1.167, 10.555], [0.017, 8.71, 8.918], [0.46, 4.21, 11.826], [3.513, 2.834, 5.952], [2.591, 8.691, 15.333], [7.492, 2.346, 9.976], [0.571, 7.324, 5.507], [4.574, 1.642, 6.325], [4.758, 7.742, 8.346], [6.592, 4.791, 11.886], [9.075, 2.211, 9.689], [5.08, 0.623, 12.559], [7.084, 1.041, 10.834], [0.358, 5.767, 5.946], [0.904, 3.395, 9.402], [2.216, 10.289, 12.035], [5.62, 6.753, 7.408], [9.351, 6.058, 8.472], [1.4, 5.833, 9.863], [9.369, 5.009, 9.719], [4.083, 9.208, 5.931], [3.829, 5.18, 10.22], [1.173, 4.904, 13.133], [9.804, 0.37, 7.165], [9.602, 7.443, 9.233], [4.896, 7.964, 5.207], [0.142, 5.61, 7.567], [4.504, 1.344, 7.93], [4.918, 10.408, 10.043], [2.543, 5.596, 12.569], [0.369, 1.413, 7.87], [4.37, 0.25, 5.507], [3.905, 5.663, 11.763], [9.456, 5.36, 5.211], [7.875, 8.429, 20.262], [3.315, 7.041, 8.512], [0.2, 7.141, 14.656], [5.912, 0.044, 11.334], [8.207, 6.273, 7.358], [3.06, 4.377, 6.266], [7.349, 2.369, 6.954], [3.202, 3.709, 15.566], [9.911, 5.173, 24.737], [6.414, 7.98, 24.792], [10.196, 3.453, 18.823], [1.165, 9.131, 24.362], [9.913, 10.423, 24.738], [8.162, 3.88, 24.366], [7.626, 8.056, 17.227], [1.163, 7.661, 22.971], [1.161, 5.137, 22.779], [2.912, 5.173, 24.733], [8.971, 0.054, 18.714], [7.321, 5.981, 18.796], [2.913, 1.298, 23.263], [2.535, 9.154, 20.739], [8.165, 9.13, 24.366], [6.41, 2.73, 24.793], [6.412, 1.294, 23.268], [1.162, 3.881, 24.361], [8.161, 2.41, 22.98], [1.35, 2.758, 19.667], [2.914, 6.547, 23.263], [8.222, 10.328, 20.665], [4.671, 10.386, 22.78], [3.445, 1.983, 14.637], [2.914, 7.983, 24.788], [4.668, 5.138, 22.781], [4.663, 3.881, 24.363], [6.373, 0.586, 21.1], [2.825, 6.495, 21.186], [1.182, 7.565, 20.505], [8.164, 7.66, 22.977], [7.222, 4.68, 13.399], [7.263, 3.071, 15.184], [8.162, 5.134, 22.783], [4.54, 5.86, 20.506], [9.991, 10.341, 14.469], [6.558, 7.848, 19.025], [4.666, 7.662, 22.975], [9.911, 1.295, 23.266], [3.968, 0.208, 18.731], [9.843, 1.066, 21.146], [10.442, 9.097, 20.645], [4.152, 4.081, 19.895], [8.162, 10.385, 22.783], [8.388, 5.444, 20.524], [6.412, 5.171, 24.74], [5.034, 8.21, 20.295], [5.542, 0.156, 16.544], [10.392, 1.811, 17.601], [1.161, 10.386, 22.779], [7.602, 10.023, 16.623], [9.916, 7.983, 24.789], [4.459, 10.027, 20.732], [4.667, 9.131, 24.364], [1.161, 2.41, 22.972], [1.145, 0.235, 20.652], [5.142, 4.338, 14.976], [8.801, 3.555, 20.171], [3.051, 1.17, 21.016], [6.414, 6.545, 23.267], [4.664, 2.412, 22.974], [9.912, 6.546, 23.265], [6.413, 10.421, 24.742], [2.914, 10.424, 24.732], [10.011, 6.451, 21.134], [2.911, 2.733, 24.787], [9.831, 5.428, 18.682], [3.312, 2.499, 19.162], [2.864, 2.92, 17.304], [9.913, 2.733, 24.79], [6.459, 6.129, 21.117], [9.536, 1.988, 15.004], [10.284, 0.039, 12.456], [0.531, 9.179, 10.432], [7.905, 1.547, 16.908], [9.901, 10.048, 16.604], [1.628, 4.028, 14.389], [0.852, 10.377, 11.382], [5.313, 0.576, 17.999], [1.871, 6.96, 18.652], [3.071, 8.183, 16.863], [9.022, 3.803, 16.82], [5.397, 2.05, 18.314], [10.108, 6.693, 16.085], [4.372, 6.651, 18.449], [8.611, 6.044, 17.133], [0.044, 5.964, 13.564], [6.365, 10.089, 18.688], [2.9, 5.637, 16.692], [9.938, 8.429, 14.145], [10.256, 0.326, 17.891], [3.46, 0.326, 13.668], [8.552, 2.563, 15.995], [1.034, 10.392, 18.583], [6.635, 4.456, 14.827], [3.033, 6.802, 17.642], [7.197, 5.544, 15.706], [8.024, 10.156, 14.782]]}, "structure_after_r2SCAN": {"cell_angstrom": [10.5, 10.5, 30.0], "elements": "Si Si Si O O O O O Si O O O O O O O O O Si O Si O O O Si O O O O O Si O Si O O Si Si O Si Si Si O O O Si O O O Si O O Si O Si Si O O O O O O O O Si O O O Si Si O Si Si Hf O O Hf Hf O Hf O O O O O O Hf O Hf O Hf Hf O O Hf Hf O O O O Hf O O Hf O O O O Hf Hf Hf O Hf O O O O O Hf O O O O O Hf O Hf Hf O Hf O O O Hf O Hf O O O O O Hf O O O O O O O O O P P O O O O O O Zr O O O O P Zr P O P P O O", "tags": "101000110010010110110100101010110101100011110110011011010001100101011000122122212221121222221212122211121121112211112121112121221111222221211121111111111111111111111111111", "positions_angstrom": [[5.932, 7.569, 11.199], [5.356, 6.507, 5.826], [3.89, 0.202, 8.866], [4.18, 5.397, 5.665], [1.628, 4.806, 5.593], [1.114, 8.47, 7.76], [2.409, 10.409, 8.918], [5.048, 4.583, 12.284], [8.049, 5.33, 6.038], [6.78, 2.412, 8.49], [1.756, 9.743, 15.046], [6.089, 2.103, 5.974], [2.906, 4.525, 7.889], [4.031, 8.845, 14.542], [0.042, 10.028, 5.961], [7.128, 3.636, 10.856], [6.903, 6.264, 11.391], [6.75, 5.894, 5.232], [2.824, 5.609, 9.078], [6.497, 9.0, 11.676], [1.043, 8.726, 6.168], [5.664, 7.842, 9.626], [2.514, 9.02, 5.608], [9.442, 9.755, 8.294], [0.145, 1.974, 9.359], [4.476, 9.098, 7.512], [4.507, 7.142, 11.863], [7.927, 3.803, 6.546], [1.904, 7.138, 14.794], [8.487, 1.21, 6.743], [0.388, 4.607, 10.271], [0.781, 1.136, 10.585], [0.017, 8.71, 8.918], [0.505, 4.113, 11.798], [3.513, 2.834, 5.952], [2.709, 8.41, 15.359], [7.494, 2.319, 9.973], [0.571, 7.324, 5.507], [4.574, 1.642, 6.325], [4.758, 7.742, 8.346], [6.611, 4.738, 11.908], [9.078, 2.172, 9.696], [5.071, 0.519, 12.55], [7.059, 1.01, 10.809], [0.358, 5.767, 5.946], [0.905, 3.369, 9.382], [2.234, 10.218, 12.037], [5.62, 6.753, 7.408], [9.351, 6.058, 8.472], [1.416, 5.804, 9.865], [9.387, 5.003, 9.718], [4.083, 9.208, 5.931], [3.862, 5.159, 10.213], [1.267, 4.69, 13.138], [9.804, 0.37, 7.165], [9.6, 7.444, 9.226], [4.896, 7.964, 5.207], [0.142, 5.61, 7.567], [4.504, 1.344, 7.93], [4.913, 10.351, 10.018], [2.547, 5.52, 12.543], [0.369, 1.413, 7.87], [4.37, 0.25, 5.507], [3.922, 5.619, 11.77], [9.456, 5.36, 5.211], [7.969, 7.995, 20.268], [3.315, 7.041, 8.512], [0.297, 6.902, 14.702], [5.908, -0.011, 11.312], [8.207, 6.273, 7.358], [3.06, 4.377, 6.266], [7.349, 2.369, 6.954], [3.327, 3.442, 15.61], [10.026, 4.705, 24.764], [6.529, 7.512, 24.819], [10.349, 3.112, 18.836], [1.279, 8.663, 24.388], [10.028, 9.955, 24.765], [8.276, 3.413, 24.393], [7.712, 7.716, 17.26], [1.278, 7.193, 22.998], [1.276, 4.669, 22.806], [3.026, 4.706, 24.759], [9.005, -0.35, 18.694], [7.454, 5.602, 18.798], [3.028, 0.83, 23.289], [2.644, 8.724, 20.768], [8.279, 8.662, 24.392], [6.524, 2.263, 24.82], [6.526, 0.826, 23.295], [1.277, 3.413, 24.387], [8.275, 1.942, 23.006], [1.463, 2.383, 19.696], [3.028, 6.079, 23.289], [8.349, 9.876, 20.711], [4.786, 9.919, 22.807], [3.594, 1.668, 14.781], [3.028, 7.516, 24.815], [4.783, 4.67, 22.808], [4.778, 3.413, 24.39], [6.499, 0.138, 21.125], [2.922, 6.049, 21.204], [1.294, 7.133, 20.53], [8.278, 7.192, 23.003], [7.271, 4.533, 13.391], [7.456, 2.82, 15.068], [8.276, 4.666, 22.809], [4.651, 5.449, 20.552], [10.076, 10.052, 14.492], [6.64, 7.444, 19.028], [4.78, 7.194, 23.001], [10.025, 0.827, 23.292], [4.008, -0.21, 18.713], [9.957, 0.626, 21.161], [10.541, 8.662, 20.642], [4.247, 3.688, 19.898], [8.277, 9.917, 22.81], [8.496, 5.049, 20.551], [6.527, 4.703, 24.766], [5.134, 7.778, 20.347], [5.628, -0.21, 16.562], [10.433, 1.445, 17.659], [1.276, 9.918, 22.805], [7.7, 9.691, 16.68], [10.03, 7.515, 24.816], [4.575, 9.607, 20.743], [4.781, 8.663, 24.39], [1.275, 1.942, 22.998], [1.259, -0.204, 20.692], [5.273, 4.03, 15.001], [8.931, 3.18, 20.146], [3.166, 0.746, 21.021], [6.529, 6.077, 23.293], [4.778, 1.944, 23.0], [10.027, 6.078, 23.291], [6.528, 9.953, 24.768], [3.029, 9.956, 24.758], [10.129, 6.017, 21.163], [3.025, 2.265, 24.813], [9.992, 5.093, 18.684], [3.409, 2.115, 19.175], [2.94, 2.651, 17.337], [10.028, 2.265, 24.817], [6.574, 5.683, 21.139], [9.674, 1.666, 15.019], [10.3, -0.056, 12.478], [0.546, 9.158, 10.422], [7.957, 1.265, 16.858], [10.004, 9.71, 16.609], [1.846, 3.728, 14.281], [0.864, 10.334, 11.402], [5.361, 0.163, 18.021], [2.003, 6.623, 18.642], [3.225, 7.872, 16.867], [9.167, 3.495, 16.787], [5.472, 1.629, 18.372], [10.198, 6.566, 16.156], [4.5, 6.292, 18.441], [8.754, 5.731, 17.17], [0.106, 5.632, 13.726], [6.393, 9.666, 18.713], [3.021, 5.346, 16.654], [10.099, 8.164, 14.038], [10.319, -0.043, 17.923], [3.514, 0.087, 13.721], [8.666, 2.266, 15.976], [1.086, 10.013, 18.616], [6.761, 4.201, 14.83], [3.169, 6.486, 17.643], [7.327, 5.252, 15.742], [8.134, 9.799, 14.833]]}, "run_times": ["melt and quench of 2 cells with the learned potential PET-MAD, 64 runs (171 atoms): 2,041 to 5,690 s each on 4 vCPUs (AMD EPYC, Intel Xeon).", "r²SCAN relaxation, 128 runs (171 atoms): 149 to 889 s each on 16 vCPUs (AMD EPYC, Intel Xeon).", "HSE06 single point, 4 runs (171 atoms): 454 to 640 s each on 16 vCPUs (AMD EPYC, Intel Xeon)."]}